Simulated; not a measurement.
{"formula": "Y2IrPtAl4", "space_group": "Amm2", "property": "Mössbauer parameters", "of": {"nucleus": "193Ir"}, "method": {"name": "r²SCAN", "program": "dft", "known_error": "These runs use's own PAW data, which differ from the ground state's."}, "notes": ["Spin–orbit coupling is left out, which can move the gradients at and beside Ir and Pt. In our tests it moved some heavy elements' by next to nothing, and Bi's in Bi₂Se₃ by over half."], "structure": {"cell": {"a": 7.044, "b": 4.185, "c": 10.356}, "sites": [["Y", "2a", 0, 0, 0], ["Y", "2b", 0.5, 0, 0.1308], ["Ir", "2a", 0, 0, 0.2784], ["Pt", "2b", 0.5, 0, 0.8505], ["Al", "4c", 0.1932, 0, 0.7201], ["Al", "4c", 0.3033, 0, 0.4102]], "relaxed_in": "r²SCAN", "starting_structure": "a calculated one from the Open Quantum Materials Database"}, "values": {"sites": {"Ir": {"isomer_shift_mm_per_s": 1.06, "quadrupole_splitting_mm_per_s": -0.72, "Vzz_1e21_V_per_m2": -4.49, "asymmetry": 0.52, "Vzz_axis": "along b"}}}, "ground_state": {"method": "r²SCAN", "program": "dft", "energy_above_hull_meV_per_atom": 29, "magnetic_order": "none"}, "notes_on_the_results": {"notes": ["The parameters are for atoms at rest. Velocities are for the γ ray of 73 keV. The splitting has the sign of eQVzz, for the ground level's tabulated quadrupole moment Q of +751 mb (Stone, IAEA, INDC(NDS)-0833, 2021).", "At Ir, a coarser mesh of k-points changes the quadrupole splitting by 0.04 mm/s.", "By Löwdin's projections in the DFT code, Ir's d orbitals hold 8.19 electrons, and dxy + dx²−y² − (dxz + dyz)/2 − dz² is −0.03, with z along the axis of Vzz. These counts move charge from anions to cations, so they compare only between sites with like neighbours, and to about 0.03 electron. A positive imbalance makes Vzz more positive, but uneven p orbitals, which aren't counted, often outweigh it.", "The isomer shift is against Ir metal, from the density at the nucleus by a straight line that is fitted to the measured shifts of 7 sites. So few sites make the known error itself unsure, and five of them are complex ions, which we calculated in salts of our own choice."]}, "run_times": {"this_property": ["r²SCAN single point with electric field gradients (8 atoms, 2,700 k-points): 1.8 min on 4 vCPUs (Intel Xeon).", "r²SCAN single point with electric field gradients on a coarser k-mesh as a check (8 atoms, 1,344 k-points): 91 s on 4 vCPUs (Intel Xeon).", "r²SCAN single point (8 atoms, 576 k-points): 26 s on 4 vCPUs (AMD EPYC).", "Together these used 15 vCPU-minutes."]}}